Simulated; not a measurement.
{"formula": "Ti2CrB6", "space_group": "P6/mmm", "property": "plasma frequency and Fermi velocity", "method": {"name": "r²SCAN", "program": "The DFT code and BoltzTraP2 26.3.1", "known_error": "In our tests on 28 metals, its plasma frequencies missed the measured ones by 13% in the median and were mostly too high, most of all in the magnets Fe and FeSn, at 1.7 and 2.6 times the measured."}, "notes": ["BoltzTraP2 interpolated the bands from 231 irreducible k-points. The sums over the Fermi surface are at 300 K, without spin–orbit coupling. The plasma frequency is Drude's, unscreened. All electrons are taken to have one mean free path λ, which isn't calculated. Correlations that make electrons heavier are left out.", "These are the figures of the magnetic order that is given, and can change much with that order.", "The remaining notes are on the crystal's structure and ground state.", "r²SCAN puts the magnetic metals Cr, Fe and Co too low in energy beside many of their compounds, so one that has been made can seem unstable, most of all where that element is among its competing phases.", "r²SCAN can give a metal moments that are too large, or that the real one lacks, and can choose the wrong order."], "structure": {"cell": {"a": 5.202, "c": 3.181}, "sites": [["Ti", "2c", "1/3", "2/3", 0], ["Cr", "1a", 0, 0, 0], ["B", "6k", 0.3316, 0, 0.5]], "relaxed_in": "r²SCAN", "starting_structure": "a calculated one from the Alexandria database"}, "values": {"plasma_frequency_eV": 3.26, "rms_fermi_velocity_1e5_m_per_s": 4.29, "resistivity_times_mean_free_path_1e-16_ohm_m2": 21.6, "lowest_plasma_frequency_eV": 3.2, "highest_plasma_frequency_eV": 3.36, "resistivity_times_mean_free_path_along_best_axis_1e-16_ohm_m2": 20.4, "resistivity_times_mean_free_path_along_worst_axis_1e-16_ohm_m2": 22.3, "spin_polarisation_of_current_percent": 2}, "ground_state": {"method": "r²SCAN", "program": "dft", "energy_above_hull_meV_per_atom": 12, "magnetic_order": "ferromagnetic"}, "notes_on_the_results": {"notes": ["The plasma frequency is 3.20 eV in the ab plane and 3.36 along c, with a root mean square of 3.26.", "The resistivity times λ is 22.3 × 10⁻¹⁶ Ω m² in the ab plane and 20.4 along c, with a harmonic mean of 21.6.", "The mean plasma frequency is 2.32 eV for the majority spin and 2.28 eV for the minority spin, which add in squares. In these sums the two spins have 0.12 and 0.06 states per eV and atom, with root-mean-square velocities of 3.80 and 5.07 × 10⁵ m/s. With one relaxation time, the current's spin polarisation is 2%, in favour of the majority spin."]}, "run_times": {"this_property": ["r²SCAN single point with band energies, 3 runs (9 atoms, 1,600 k-points, spin-polarised): from 8 s (bands at 96 k-points) to 10 s (bands at 320 k-points) on 16 vCPUs (AMD EPYC), summing to 28 s.", "BoltzTraP2, band interpolation and Boltzmann transport, 2 runs (9 atoms): 9 s (7 bands, 96 irreducible k-points) and 10 s (8 bands, 231 irreducible k-points) on 4 vCPUs (AMD EPYC).", "Together these used 8.7 vCPU-minutes."]}}